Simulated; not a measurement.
{"formula": "Li3BaP2", "space_group": "C2/m", "property": "electric field gradients and quadrupole couplings", "method": {"name": "r²SCAN", "program": "dft", "known_error": "In our tests on 74 crystals, 83 quadrupole couplings of various elements lay typically 10% from the measured ones, and within 25% four times in five, though small ones can be far off."}, "notes": ["The gradients are for atoms at rest. Vzz is the tensor's principal value of largest size. A coupling is the size of eQVzz/h, for the isotope's tabulated quadrupole moment Q (Stone, IAEA, INDC(NDS)-0833, 2021). A site's number counts its element's sites in the structure's order."], "caution": "Some of these results are doubtful; see the notes after them.", "values": {"sites": {"Li1": {"Vzz_1e21_V_per_m2": -0.117, "asymmetry": 0.99, "isotope": "7Li", "quadrupole_coupling_size_MHz": 0.113, "highest_NQR_line_MHz": 0.065}, "Li2": {"Vzz_1e21_V_per_m2": 0.037, "asymmetry": 0.28, "Vzz_axis": "at 71° to its shortest bond (to Li)", "isotope": "7Li", "quadrupole_coupling_size_MHz": 0.036, "highest_NQR_line_MHz": 0.018}, "Li3": {"Vzz_1e21_V_per_m2": 0.34, "asymmetry": 0.32, "Vzz_axis": "at 83° to its shortest bond (to P)", "isotope": "7Li", "quadrupole_coupling_size_MHz": 0.33, "highest_NQR_line_MHz": 0.168}, "Ba": {"Vzz_1e21_V_per_m2": 4.2, "asymmetry": 0.8, "isotope": "137Ba", "quadrupole_coupling_size_MHz": 24.0, "highest_NQR_line_MHz": 13.2}, "P1": {"Vzz_1e21_V_per_m2": -1.6, "asymmetry": 0.39}, "P2": {"Vzz_1e21_V_per_m2": 11.6, "asymmetry": 0.06}}}, "structure": {"cell": {"a": 15.398, "b": 4.352, "c": 7.717, "beta": 113.84}, "sites": [["Li", "4i", 0.0246, 0, 0.3444], ["Li", "4i", 0.3195, 0, 0.552], ["Li", "4i", 0.3986, 0, 0.3082], ["Ba", "4i", 0.1533, 0, 0.0865], ["P", "4i", 0.1717, 0, 0.6515], ["P", "4i", 0.4843, 0, 0.8443]], "relaxed_in": "r²SCAN", "starting_structure": "a calculated one from the Alexandria database"}, "ground_state": {"method": "r²SCAN", "program": "dft", "energy_above_hull_meV_per_atom": 5, "magnetic_order": "none"}, "notes_on_the_results": {"notes": ["Where the asymmetry is near 1, Vzz's sign and axis say little.", "The remaining notes are on the crystal's structure and ground state.", "At its size, the gap in r²SCAN is typically 20 to 40% too narrow, by our tests, and can be under half the real one."]}, "run_times": {"this_property": ["r²SCAN single point with electric field gradients (12 atoms, 200 k-points): 24 s on 4 vCPUs (Intel Xeon)."]}}